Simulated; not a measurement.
{"formula": "Pr3TiSb5", "space_group": "P6_3/mcm", "property": "phonon-limited electrical resistivity", "method": {"name": "Harmonic phonons and their coupling to the electrons by linear response in r²SCAN, without spin–orbit coupling, and then the Boltzmann equation, whose result our own script scales to the converged plasma energy", "program": "our DFT code", "known_error": "In our tests it gave 0.35 to 1.6 times the measured resistivities of 37 compounds, and typically 0.85 times, but no crystal in those tests has 4f moments."}, "notes": ["The mesh of phonons stands for a supercell 13 Å wide. The electrons' smearing of 0.4 eV, with which the phonons were calculated, can hide a weak charge-density wave. For the sums over the Fermi surface, the phonons and their coupling were interpolated onto a much denser mesh.", "The resistivity that is given without an axis is the inverse of the conductivity's mean over directions, the mean free path is a mean too, and the plasma energy a root mean square.", "The mean free path isn't scaled to the converged plasma energy, and its convergence with the mesh for the Fermi surface wasn't checked. With an eighth of the points on the mesh for the Fermi surface, the resistivity comes out within 1%, and the wire's differs by under 1%. The full mesh's density of states is within 3% of the converged one. The phonons' own mesh wasn't refined.", "The 4f moments of Pr, which would scatter the carriers too, are left out.", "In our tests on 20 superconductors, λ in r²SCAN was typically 1.5 times the value inferred from experiment.", "The remaining notes are on the crystal's structure and ground state.", "Pr is calculated as trivalent, with its 4f electrons held in the core, so their moment and levels are left out. Its PAW file is pslibrary's, regenerated with an added f projector that was set by agreement with VASP.", "The ground state's values with spin–orbit coupling are our DFT code's without it, plus the changes that VASP finds in r²SCAN, since our DFT code can't add it with our PAW files that hold 4f electrons in the core."], "caution": "Some of these results are doubtful; see the notes after them.", "values": {"resistivity_300K_microohm_cm": 54, "resistivity_by_axis_300K_microohm_cm": {"a": 100, "c": 28}, "resistivity_rise_300K_percent_per_K": 0.35, "resistivity_77K_microohm_cm": 11, "resistivity_of_8nm_wire_along_best_of_three_axes_300K_microohm_cm": 37, "current_weighted_mean_free_path_300K_nm": 6.1, "drude_lifetime_300K_fs": 8.5, "electronic_thermal_conductivity_by_wiedemann_franz_300K_W_per_m_K": 14, "plasma_energy_eV": 3.3, "plasma_energy_by_axis_eV": {"a": 2.1, "c": 4.7}, "root_mean_square_fermi_speed_1e6_m_per_s": 0.54, "states_of_both_spins_at_fermi_level_per_eV_per_atom": 0.38, "electron_phonon_coupling_lambda": 0.43, "transport_electron_phonon_coupling": 0.51, "phonon_energy_below_which_half_of_the_transport_coupling_lies_meV": 12, "phonon_energy_below_which_half_of_the_resistivity_at_77K_lies_meV": 10}, "structure": {"cell": {"a": 9.49, "c": 6.231}, "sites": [["Pr", "6g", 0.3817, 0, 0.25], ["Ti", "2b", 0, 0, 0], ["Sb", "4d", "1/3", "2/3", 0], ["Sb", "6g", 0.7488, 0, 0.25]], "relaxed_in": "r²SCAN+rVV10", "starting_structure": "a measured one from the Crystallography Open Database"}, "ground_state": {"method": "r²SCAN+rVV10", "program": "our DFT code", "energy_above_hull_meV_per_atom": 25, "magnetic_order_without_4f_moments": "none"}, "notes_on_the_results": {"notes": ["The values aren't for the structure given, but for the one to which it relaxes again in r²SCAN without dispersion forces, where its volume is 1.6% larger.", "The density of states is averaged over much less than 0.1 eV, and a mean over that range differs from it.", "In μΩ cm, the resistivity is 1207 times the transport coupling, λ_tr, over the square of the plasma energy in eV, times 0.98 for how fully 300 K excites the phonons, and times 0.95 for the rest: the current favours the states that scatter least, and the bands change within kT of the Fermi level. The rise with temperature and the value at 77 K are by Ziman's formula, which at 77 K lay 10 to 80% above the full Boltzmann equation in our tests.", "The wire is a square one along c, the best of three directions at right angles, whose walls scatter every electron diffusely. Wires in other directions may differ: in our two tests on cubic metals, they gave up to 7% more in NiAl, and about twice as much in ReO₃."]}, "run_times": {"this_property": ["Our DFT code, r²SCAN single point, 2 runs (18 atoms): 24 s (36 k-points) and 47 s (216 k-points) on 4 vCPUs (Intel Xeon).", "Our DFT code, r²SCAN relaxation, 2 runs (18 atoms, 5 steps): 13 s (96 k-points) and 31 s (216 k-points) on 16 vCPUs (AMD EPYC).", "Our DFT code, r²SCAN DFPT electron–phonon coupling with its ground state, Boltzmann resistivity and Eliashberg equations (18 atoms, 6×6×6 k-mesh, 2×2×2 q-mesh, 14×14×14 fine k- and q-mesh): 51 min on 60 vCPUs (Intel Xeon).", "Together these used 51 vCPU-hours."]}}